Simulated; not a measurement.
{"material": "amorphous SiO₂/largely crystalline HfO₂ with an oxide layer of 50% B and 50% Sc", "family": "dipole layers between amorphous silica and largely crystalline hafnia", "design": {"dopant": "B", "codopant": "Sc", "share": 50}, "added_cations_1e14_per_cm2": {"B": 3.63, "Sc": 3.63}, "method": "Learned potentials made this structure. NEP89 quenched the two films, and PET-MAD relaxed them, and then, with every mass set to 25 u, melted the middle of the stack at 5000 K, held it at 3200 K for 4.5 ps, cooled it to 1400 K in 9 ps and then to 100 K, and relaxed it. r²SCAN at 500 eV (PAW, Γ point, dipole correction) then relaxed it for up to 12 steps, towards 0.12 eV/Å. Atoms tagged 0 stayed where the potentials put them, and those tagged 2 moved as one body. The undoped stacks' and crystalline oxides' values were calculated beforehand in the DFT code, with the same PAW files. A threshold shift is the vacuum step of a blank, which is the same stack with a layer of HfO₂, less this stack's.", "check_against_measurements": "This method missed its check: for six elements, differences between mean shifts were 0.32 V off, where 0.25 was allowed and predicting no change gives 0.44. That supports a large change's direction, and not its size. The other quantities are unchecked. No measured shift was compared for B. Measured with Sc alone, in other stacks: −0.05 V for a whole film of its oxide, with fixed charge taken out (Adachi et al., ECS Transactions 11(4), 157, 2007).", "limits": "There is no silicon channel, gate metal or fixed charge, and the layer was put at the interface by hand. The potentials have no explicit long-range electrostatics. PET-MAD's energies favour large dipoles more than r²SCAN's do, so it probably exaggerates differences between layers. The slab's free faces can set its gap. The melt's height is fixed by an assumed volume for each oxide, which the added thickness mostly repeats.", "note": "This is one small glass. Its step scatters from glass to glass by 0.6 to 1.2 V, depending on the layer, so only the mean of many is a prediction. A state's shares are as the DFT code divides it among the atoms, and another division would give other shares.", "zero_of_the_shifts": "The blank only adds HfO₂ to HfO₂, which should shift nothing, yet its vacuum step lies 0.26 ± 0.05 V from that of the stack with no layer, for an unknown cause. So the zero of these shifts is unsure by about that much, and those from the blank were mostly more negative than the measured ones. This layer's mean shift is negative from the blank and positive from the stack with no layer, so the calculation doesn't show which way it moves a threshold.", "threshold_shift_of_all_cells_V": {"mean": -0.208, "standard_error": 0.075, "cells": 126, "mean_from_the_stack_with_no_layer": 0.061}, "r2SCAN": {"vacuum_step_hafnia_less_silica_eV": -1.12, "slab_gap_eV": 4.426, "highest_filled_state_shares": {"O": 0.95, "Si": 0.0, "Hf": 0.05, "Sc": 0.0, "B": 0.0}, "lowest_empty_state_shares": {"O": 0.36, "Si": 0.0, "Hf": 0.55, "Sc": 0.04, "B": 0.05}, "threshold_shift_V": 0.386, "largest_force_left_eV_per_angstrom": 0.114, "dopants": {"B": {"effective_coordination_number": 2.74, "oxygen_bond_angstrom": 1.343, "share_of_its_oxygens_on_Si": 0.09, "share_of_its_oxygens_on_Hf": 0.82}, "Sc": {"effective_coordination_number": 4.75, "oxygen_bond_angstrom": 2.042, "share_of_its_oxygens_on_Si": 0.3, "share_of_its_oxygens_on_Hf": 0.85}}, "Si_O_Si_bridges": 44, "oxygens_on_one_Si": 8, "O_O_bonds": 0}, "structure_from_the_learned_potentials": {"cell_angstrom": [10.5, 10.5, 29.0], "elements": "O O Si O O O O O O O Si O O O Si Si O O Si Si O O Si Si O O Si O Si Si O Si Si Si Si Si O Si Si O Si O Si O O O O O Si O O O O O O Si O O O O O O O Si O O Si O O O O O O Hf Hf Hf O O O Hf O O O O O Hf O O O Hf Hf Hf O O O Hf O O O O O Hf O O O O O O O Hf O O O O Hf O Hf O O Hf Hf O O O Hf O O O O O Hf O Hf Hf Hf Hf O Hf O O O Hf O Hf Sc O B Sc B O O O O B O O O Sc O B O O O Sc", "tags": "10100010110100101111011010000011100011111111101011110000100000100001011122112221211122111112122221211212212122121111121221112222222111121112222111111111111111111111", "positions_angstrom": [[8.343, 8.604, 10.316], [10.096, 2.97, 6.365], [0.569, 10.351, 11.661], [10.276, 7.886, 8.488], [8.275, 9.634, 7.844], [0.673, 5.413, 7.606], [8.295, 4.993, 10.652], [6.567, 9.819, 5.7], [1.176, 6.3, 10.05], [1.892, 10.492, 12.528], [7.968, 6.648, 6.714], [4.14, 1.93, 17.961], [10.433, 0.871, 7.909], [6.603, 4.826, 8.706], [6.15, 8.498, 13.55], [10.237, 1.318, 6.354], [5.395, 2.212, 13.666], [7.887, 2.512, 12.994], [8.542, 1.521, 11.867], [2.289, 5.514, 10.932], [8.426, 7.992, 5.858], [3.474, 2.16, 11.488], [5.406, 0.901, 14.714], [3.906, 7.888, 8.264], [6.648, 4.564, 14.187], [9.047, 0.356, 5.73], [1.273, 0.52, 8.74], [5.052, 3.951, 6.884], [8.095, 9.594, 6.232], [8.754, 8.41, 8.796], [6.112, 3.982, 11.568], [4.758, 7.403, 11.023], [3.142, 2.665, 10.009], [2.573, 0.771, 6.2], [4.541, 2.48, 7.335], [5.128, 10.182, 6.365], [3.515, 6.454, 11.34], [0.658, 3.988, 12.813], [8.483, 9.12, 11.826], [7.656, 8.264, 12.915], [6.691, 5.035, 10.366], [5.088, 8.268, 12.344], [6.476, 3.359, 13.064], [2.791, 4.255, 10.061], [1.726, 5.121, 12.402], [2.347, 10.496, 7.636], [7.795, 0.097, 11.863], [4.578, 6.407, 8.115], [9.22, 3.701, 10.31], [10.424, 3.693, 11.392], [6.05, 6.476, 10.7], [8.362, 2.33, 10.486], [7.896, 7.128, 8.283], [5.435, 1.147, 7.047], [3.135, 2.264, 6.539], [9.962, 4.317, 7.327], [10.12, 1.158, 12.007], [4.354, 2.448, 8.941], [2.32, 7.533, 8.025], [6.473, 6.124, 6.356], [8.878, 5.3, 6.604], [1.109, 0.936, 5.519], [4.298, 8.356, 9.78], [0.96, 6.769, 8.5], [9.624, 3.639, 8.774], [4.681, 8.892, 7.25], [5.628, 5.337, 7.507], [1.85, 1.897, 9.384], [3.78, 10.468, 5.441], [10.075, 9.13, 12.137], [1.402, 2.801, 13.68], [0.86, 10.133, 10.049], [5.766, 5.68, 21.549], [7.021, 2.178, 23.13], [8.772, 4.293, 18.144], [5.66, 2.208, 19.328], [8.489, 5.682, 21.735], [5.767, 2.178, 21.548], [5.729, 0.429, 23.505], [3.195, 7.654, 17.996], [5.727, 7.434, 23.504], [9.868, 1.317, 15.063], [9.903, 3.952, 19.921], [5.255, 4.406, 17.433], [0.474, 3.93, 23.496], [9.605, 7.43, 22.023], [9.337, 7.252, 15.337], [7.394, 8.196, 18.826], [10.299, 5.715, 18.039], [2.934, 0.5, 17.23], [8.056, 7.928, 16.761], [7.023, 9.176, 23.13], [9.786, 8.682, 17.555], [3.241, 2.181, 21.744], [5.769, 9.175, 21.547], [9.604, 3.93, 22.022], [0.475, 0.429, 23.497], [5.929, 10.052, 13.99], [8.491, 9.179, 21.736], [4.65, 3.913, 19.911], [1.867, 3.555, 19.16], [4.353, 7.433, 22.034], [7.565, 5.916, 19.258], [8.171, 7.428, 23.553], [2.916, 3.93, 23.556], [4.785, 0.449, 20.036], [5.728, 3.932, 23.505], [4.281, 9.443, 17.91], [8.168, 3.93, 23.549], [1.766, 9.179, 23.13], [8.991, 4.003, 16.11], [0.474, 7.43, 23.497], [2.292, 6.907, 16.137], [6.072, 7.437, 14.772], [5.423, 5.613, 19.113], [6.27, 1.249, 16.046], [0.455, 2.094, 19.403], [0.517, 5.674, 21.54], [10.148, 4.489, 13.97], [1.767, 5.678, 23.129], [7.022, 5.68, 23.13], [3.051, 5.641, 18.513], [1.697, 0.494, 18.928], [1.887, 2.053, 16.552], [9.604, 0.431, 22.024], [3.239, 9.182, 21.744], [2.915, 0.431, 23.559], [3.24, 5.682, 21.743], [0.514, 2.178, 21.542], [8.17, 0.429, 23.552], [4.355, 0.431, 22.036], [9.833, 0.365, 19.889], [5.556, 5.692, 15.844], [0.438, 9.266, 19.184], [5.67, 9.318, 19.36], [4.355, 3.932, 22.033], [1.637, 7.577, 19.404], [0.284, 3.097, 15.737], [10.057, 2.63, 17.711], [0.516, 9.175, 21.542], [8.487, 2.179, 21.736], [1.768, 2.18, 23.128], [2.913, 7.43, 23.558], [1.09, 5.478, 19.458], [0.556, 8.007, 16.09], [3.822, 0.725, 15.086], [2.493, 5.568, 15.818], [8.553, 5.394, 14.828], [6.756, 0.297, 16.921], [7.263, 9.654, 16.393], [0.519, 9.604, 14.865], [7.279, 3.204, 18.897], [4.624, 7.499, 19.805], [8.15, 7.162, 19.423], [3.682, 5.141, 15.338], [9.378, 7.47, 19.921], [1.588, 4.619, 16.198], [3.178, 3.7, 17.609], [7.492, 5.942, 16.597], [10.427, 0.204, 14.938], [5.08, 6.926, 17.382], [6.618, 0.449, 18.28], [1.825, 9.13, 17.315], [2.897, 1.502, 13.202]]}, "structure_after_r2SCAN": {"cell_angstrom": [10.5, 10.5, 29.0], "elements": "O O Si O O O O O O O Si O O O Si Si O O Si Si O O Si Si O O Si O Si Si O Si Si Si Si Si O Si Si O Si O Si O O O O O Si O O O O O O Si O O O O O O O Si O O Si O O O O O O Hf Hf Hf O O O Hf O O O O O Hf O O O Hf Hf Hf O O O Hf O O O O O Hf O O O O O O O Hf O O O O Hf O Hf O O Hf Hf O O O Hf O O O O O Hf O Hf Hf Hf Hf O Hf O O O Hf O Hf Sc O B Sc B O O O O B O O O Sc O B O O O Sc", "tags": "10100010110100101111011010000011100011111111101011110000100000100001011122112221211122111112122221211212212122121111121221112222222111121112222111111111111111111111", "positions_angstrom": [[8.307, 8.613, 10.293], [10.096, 2.97, 6.365], [0.546, 10.343, 11.613], [10.276, 7.886, 8.488], [8.275, 9.634, 7.844], [0.673, 5.413, 7.606], [8.271, 4.996, 10.668], [6.567, 9.819, 5.7], [1.163, 6.317, 10.05], [1.873, 10.474, 12.467], [7.968, 6.648, 6.714], [3.97, 1.853, 17.69], [10.433, 0.871, 7.909], [6.603, 4.826, 8.706], [6.137, 8.58, 13.488], [10.237, 1.318, 6.354], [5.324, 2.262, 13.53], [7.833, 2.56, 12.885], [8.515, 1.534, 11.798], [2.306, 5.505, 10.862], [8.426, 7.992, 5.858], [3.426, 2.233, 11.458], [5.353, 0.968, 14.58], [3.906, 7.888, 8.264], [6.545, 4.633, 13.94], [9.047, 0.356, 5.73], [1.273, 0.52, 8.74], [5.052, 3.951, 6.884], [8.095, 9.594, 6.232], [8.754, 8.41, 8.796], [6.026, 3.958, 11.41], [4.764, 7.405, 11.002], [3.119, 2.689, 9.965], [2.573, 0.771, 6.2], [4.541, 2.48, 7.335], [5.128, 10.182, 6.365], [3.545, 6.421, 11.258], [0.656, 4.004, 12.712], [8.465, 9.146, 11.784], [7.613, 8.293, 12.84], [6.675, 5.06, 10.335], [5.032, 8.228, 12.363], [6.397, 3.368, 12.9], [2.772, 4.276, 9.937], [1.776, 5.076, 12.323], [2.347, 10.496, 7.636], [7.77, 0.116, 11.822], [4.578, 6.407, 8.115], [9.179, 3.704, 10.285], [10.411, 3.688, 11.318], [6.084, 6.514, 10.694], [8.322, 2.331, 10.415], [7.896, 7.128, 8.283], [5.435, 1.147, 7.047], [3.135, 2.264, 6.539], [9.962, 4.317, 7.327], [10.093, 1.156, 11.911], [4.354, 2.448, 8.941], [2.32, 7.533, 8.025], [6.473, 6.124, 6.356], [8.878, 5.3, 6.604], [1.109, 0.936, 5.519], [4.31, 8.374, 9.771], [0.96, 6.769, 8.5], [9.624, 3.639, 8.774], [4.681, 8.892, 7.25], [5.628, 5.337, 7.507], [1.832, 1.902, 9.368], [3.78, 10.468, 5.441], [10.051, 9.127, 12.091], [1.302, 2.762, 13.553], [0.86, 10.102, 10.014], [5.543, 5.605, 21.204], [6.798, 2.103, 22.785], [8.557, 4.282, 17.797], [5.487, 2.117, 19.035], [8.266, 5.607, 21.39], [5.544, 2.104, 21.203], [5.506, 0.354, 23.16], [3.006, 7.577, 17.714], [5.504, 7.36, 23.159], [9.675, 1.4, 14.805], [9.662, 3.907, 19.586], [4.984, 4.366, 17.031], [0.251, 3.856, 23.151], [9.382, 7.356, 21.678], [9.187, 7.228, 15.02], [7.212, 8.157, 18.441], [10.188, 5.6, 17.639], [2.756, 0.417, 17.004], [7.846, 7.93, 16.358], [6.8, 9.102, 22.785], [9.619, 8.57, 17.246], [3.018, 2.106, 21.399], [5.546, 9.1, 21.202], [9.38, 3.855, 21.677], [0.252, 0.355, 23.152], [5.895, 10.139, 13.844], [8.268, 9.104, 21.391], [4.421, 3.823, 19.541], [1.644, 3.49, 18.913], [4.13, 7.358, 21.689], [7.352, 5.89, 18.947], [7.947, 7.354, 23.208], [2.692, 3.856, 23.211], [4.553, 0.354, 19.698], [5.504, 3.858, 23.16], [4.132, 9.352, 17.575], [7.945, 3.856, 23.204], [1.543, 9.104, 22.785], [8.806, 3.919, 15.786], [0.25, 7.355, 23.152], [2.111, 6.841, 15.892], [6.169, 7.612, 14.795], [5.228, 5.546, 18.806], [6.225, 1.347, 15.887], [0.236, 2.016, 19.08], [0.294, 5.6, 21.195], [10.176, 4.586, 13.846], [1.544, 5.603, 22.784], [6.799, 5.606, 22.785], [2.883, 5.582, 18.274], [1.505, 0.428, 18.683], [1.656, 1.912, 16.324], [9.381, 0.356, 21.679], [3.016, 9.108, 21.399], [2.691, 0.356, 23.214], [3.016, 5.607, 21.398], [0.29, 2.103, 21.197], [7.947, 0.354, 23.206], [4.132, 0.356, 21.69], [9.605, 0.294, 19.542], [5.42, 5.656, 15.572], [0.237, 9.188, 18.867], [5.495, 9.249, 19.039], [4.132, 3.858, 21.688], [1.433, 7.499, 19.113], [0.177, 3.108, 15.525], [9.85, 2.603, 17.413], [0.293, 9.101, 21.197], [8.264, 2.105, 21.391], [1.545, 2.105, 22.783], [2.69, 7.356, 23.212], [0.887, 5.418, 19.142], [0.384, 7.957, 15.808], [3.775, 0.744, 14.933], [2.477, 5.576, 15.434], [8.453, 5.368, 14.568], [6.753, 0.364, 16.712], [7.383, 9.82, 16.149], [0.311, 9.674, 14.736], [7.007, 3.252, 18.534], [4.444, 7.434, 19.496], [7.945, 7.128, 19.055], [3.628, 5.452, 14.732], [9.178, 7.402, 19.57], [1.773, 4.473, 15.866], [3.015, 3.628, 17.448], [7.384, 5.878, 16.351], [10.221, 0.273, 14.773], [4.906, 6.854, 17.112], [6.496, 0.415, 18.066], [1.646, 9.066, 17.067], [2.833, 1.51, 13.132]]}, "run_times": ["melt and quench of 2 cells with the learned potential PET-MAD, 64 runs (164 atoms): 2,344 to 6,112 s each on 4 vCPUs (AMD EPYC, Intel Xeon).", "r²SCAN relaxation, 128 runs (164 atoms): 100 to 1,274 s each on 16 vCPUs (AMD EPYC, Intel Xeon).", "HSE06 single point, 4 runs (164 atoms): 484 to 896 s each on 16 vCPUs (AMD EPYC, Intel Xeon)."]}